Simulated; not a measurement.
{"formula": "SrNi2P2", "space_group": "I4/mmm", "property": "orbital make-up of the electronic states", "method": {"name": "r²SCAN, with Löwdin's projections of the states", "program": "our DFT code", "known_error": "In our tests on 61 crystals, our DFT code and VASP agreed within 0.05 eV on a centre and 1 point on a share nine times in ten, but another choice of orbitals often changes a share by 10 to 60% of itself, and typically moves a centre by 0.1 eV, or by 0.3 for an early metal's d and 0.7 for a metal's p."}, "notes": ["Our DFT code projects the states on free atoms' orbitals, made orthogonal by Löwdin's method, and our own script averages over energy, so counts and shares are approximate.", "A shell's centre is the mean energy of the middle 80% of its filled states, over all its element's atoms, and its marks are the means around their 10% and 90% points. Its count includes its share of the bonds, so a formally empty shell has one too.", "Energies are from the Fermi level, and states are counted down to −12 eV, or −17 for P 3p. A shell may have gaps between its marks, so its centre is a mean and needn't be a level. Weight in a distant band can pull a mark far out, and the centre too.", "Densities of states are of both spins, and are converged to about 5%, except beside narrow peaks and in dips. Those at the Fermi level are averaged over about 0.1 eV, so beside a steep edge they take in its tail.", "The rest of the states lies in shells that aren't named, such as most elements' outer s, or in no orbital, as between the atoms. Most metals' empty p shells aren't projected on, so their neighbours' counts and shares take in part of that weight.", "The empty d shell of Sr is projected on for the shares, and not for the counts.", "The d shell of Sr is wide enough to take in part of the neighbours' states, so its weight at the Fermi level can be too high."], "values": {"filled_shells": {"Ni 3d": {"electrons_per_atom": 8.9, "centre_eV": -2.56, "lower_mark_eV": -4.5, "upper_mark_eV": -0.9}, "P 3p": {"electrons_per_atom": 4.1, "centre_eV": -4.13, "lower_mark_eV": -6.0, "upper_mark_eV": -0.8}}, "states_at_the_fermi_level_per_eV_per_atom": 0.59, "mean_states_per_eV_per_atom_in_ranges_from_the_fermi_level": {"−1.5 to 0 eV": 0.64, "−0.3 to 0 eV": 0.62, "0 to 0.3 eV": 0.61, "0 to 1.5 eV": 0.44}, "shares_at_the_fermi_level_percent": {"Ni 3d": 47, "P 3p": 33, "Sr 4d": 13, "the rest": 8}, "states_at_the_fermi_level_per_eV_per_atom_of_its_element": {"Sr 4d": 0.37, "Ni 3d": 0.68, "P 3p": 0.49}}, "structure": {"cell": {"a": 3.888, "c": 11.101}, "sites": [["Sr", "2a", 0, 0, 0], ["Ni", "4d", 0, 0.5, 0.25], ["P", "4e", 0, 0, 0.3485]], "relaxed_in": "r²SCAN", "starting_structure": "a calculated one from the Materials Cloud three-dimensional crystals database, as copied in the data set Massive Atomic Diversity"}, "ground_state": {"method": "r²SCAN", "program": "our DFT code", "energy_above_hull_meV_per_atom": 0, "magnetic_order": "none"}, "notes_on_the_results": {"notes": ["Within 1.5 eV of the Fermi level the density of states, per eV and atom and averaged over about 0.1 eV, is highest (1.14) at −0.80 eV. It stays above half of that from −0.97 to +0.33 eV. Within 1.5 eV of the Fermi level it is lowest (0.24) at the upper end of that range."]}, "run_times": {"this_property": ["Our DFT code, r²SCAN single point with density of states, 2 runs (5 atoms, 10×10×10 k-mesh, 18×18×18 k-mesh for the density of states): 20 s each on 4 vCPUs (AMD EPYC).", "Of these, the runs added for the analysis of the shells used 80 vCPU-seconds.", "Of these, the runs added for the analysis of the Fermi level used 80 vCPU-seconds."]}}